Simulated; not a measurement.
{"formula": "MgTe2O5", "space_group": "Pbcn", "property": "effective masses", "method": {"name": "r²SCAN without spin–orbit coupling or phonons, as the bare bands' conductivity masses, averaged over each edge's carriers at 300 K", "program": "The DFT code and BoltzTraP2 26.3.1", "known_error": "In our tests against HSE06 with spin–orbit coupling, r²SCAN's mean masses were 8% off for the electrons of 12 semiconductors and 13% off for the holes of nine, which were mostly too light."}, "notes": ["A carrier's mass is the harmonic mean over directions.", "The distance to the next band is the least at one k-point, among the states within 0.1 eV of the edge.", "Spin–orbit coupling on its heavy atoms can change the masses markedly.", "The remaining notes are on the crystal's structure and ground state.", "The gap in r²SCAN is typically 20 to 30% too narrow, by our tests."], "values": {"electron_mass_mₑ": 1.1, "electron_masses_by_direction_mₑ": {"along c": 0.68, "along b": 1.3, "along a": 2.7}, "electron_density_of_states_mass_mₑ": 1.3, "effective_density_of_conduction_states_at_300_K_per_cm3": 3.8e+19, "conduction_bottom_at": "Γ", "distance_to_the_next_conduction_band_eV": 0.35, "hole_mass_mₑ": 0.68, "hole_masses_by_direction_mₑ": {"along c": 0.35, "along b": 1.1, "along a": 1.5}, "hole_density_of_states_mass_mₑ": 0.82, "effective_density_of_valence_states_at_300_K_per_cm3": 1.9e+19, "valence_top_at": "Γ", "distance_to_the_next_valence_band_eV": 0.31}, "structure": {"cell": {"a": 7.291, "b": 10.697, "c": 5.988}, "sites": [["Mg", "4c", 0, 0.0574, 0.25], ["Te", "8d", 0.1347, 0.3455, 0.009], ["O", "4c", 0, 0.4372, 0.25], ["O", "8d", 0.1485, 0.066, 0.5504], ["O", "8d", 0.1897, 0.2051, 0.1832]], "relaxed_in": "r²SCAN", "starting_structure": "a measured one from the Crystallography Open Database"}, "ground_state": {"method": "r²SCAN", "program": "dft", "energy_above_hull_meV_per_atom": 10, "magnetic_order": "none"}, "run_times": {"this_property": ["r²SCAN single point with band energies, 6 runs (32 atoms, 24 k-points): from 13 s (bands at 30 k-points) to 44 s (bands at 320 k-points) on 16 vCPUs (AMD EPYC), summing to 3.3 min.", "BoltzTraP2, band interpolation and Boltzmann transport (32 atoms, 6 bands, 581 irreducible k-points): 13 s on 4 vCPUs (AMD EPYC).", "Together these used 54 vCPU-minutes."]}}